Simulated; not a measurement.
{"formula": "RhP3", "space_group": "Im-3", "property": "Seebeck coefficient against doping and temperature", "of": {"carriers": "holes"}, "method": {"name": "Boltzmann equation at a constant relaxation time, on r²SCAN's bands with spin–orbit coupling", "program": "The DFT code and BoltzTraP2 26.3.1", "known_error": "In our tests on six undoped semimetals at 300 K, it had the wrong sign in four, and missed the measured coefficients by 9 to 177 μV/K. In later tests with the DFT code on ScAs and WSi₂, whose bands overlap by over 1 eV, it had the right signs, and missed their small coefficients by up to 7 μV/K. Our only test on a doped crystal whose bands overlap by over 0.1 eV in r²SCAN was Cu₃SbSe₄, which is really a semiconductor, and there it missed measured coefficients by up to 340 μV/K."}, "notes": ["BoltzTraP2 interpolated the bands from 442 k-points that symmetry leaves distinct, and misses further points near the edges by about 1 meV.", "Each mass is that of one parabolic band with as many holes and the same conductivity or Seebeck coefficient. Those are of the holes alone, and count the undoped crystal's own among them.", "While one sign of carrier conducts, the coefficient depends on how the relaxation time changes with energy, and not on its length. The second set of values has scattering in proportion to the density of states, which in doped crystals missed measurements by more, nearly always falling short, and sometimes had the wrong sign. Among undoped semimetals it had the measured sign in CoSi, NbP, NbAs, TaAs and ScAs, but on r²SCAN's bands not in Fe₂VAl.", "Doping only moves the Fermi level in the static crystal's bands, which is crude at 10²¹ per cm³. Phonon drag and polarons are left out, and whether the crystal can be so doped or so heated isn't calculated."], "caution": "Some of these results are doubtful; see the notes after them.", "structure": {"cell": {"a": 8.026}, "sites": [["Rh", "8c", 0.25, 0.25, 0.25], ["P", "24g", 0, 0.1396, 0.355]], "relaxed_in": "r²SCAN", "starting_structure": "a calculated one from the Materials Project"}, "values": {"net_doping_per_cm3": [1e+18, 1e+19, 1e+20, 1e+21], "seebeck_coefficient_microvolt_per_K": {"300 K": [-25, -23, 5, null], "600 K": [-18, -15, 9, null], "900 K": [-13, -11, 10, null]}, "seebeck_coefficient_with_scattering_by_density_of_states_microvolt_per_K": {"300 K": [97, 93, 34, null], "600 K": [60, 58, 34, null], "900 K": [49, 47, 33, null]}, "conductivity_over_relaxation_time_1e18_per_ohm_m_s": {"300 K": [15, 15, 14, null], "600 K": [17, 17, 17, null], "900 K": [20, 20, 21, null]}, "undoped_seebeck_coefficient_microvolt_per_K": {"300 K": -25, "600 K": -18, "900 K": -13}, "undoped_seebeck_coefficient_with_scattering_by_density_of_states_microvolt_per_K": {"300 K": 98, "600 K": 61, "900 K": 49}, "undoped_conductivity_over_relaxation_time_1e18_per_ohm_m_s": {"300 K": 15, "600 K": 17, "900 K": 20}, "undoped_carriers_of_each_sign_per_cm3": {"300 K": 9.6e+19, "600 K": 1.2e+20, "900 K": 1.6e+20}, "fermi_level_below_the_valence_band_top_eV": {"300 K": [0.18, 0.18, 0.23, null], "600 K": [0.23, 0.24, 0.28, null], "900 K": [0.29, 0.29, 0.33, null]}, "conductivity_mass_in_electron_masses": {"300 K": [0.23, 0.23, 0.24, null], "600 K": [0.26, 0.26, 0.27, null], "900 K": [0.28, 0.28, 0.29, null]}, "seebeck_mass_in_electron_masses": {"300 K": [0.21, 0.21, 0.18, null], "600 K": [0.21, 0.21, 0.2, null], "900 K": [0.22, 0.22, 0.21, null]}, "highest_power_factor_over_relaxation_time_1e10_W_per_m_K2_s": {"300 K": 0.62, "600 K": 2.1, "900 K": 3.9}, "doping_at_that_power_factor_per_cm3": {"300 K": 2e+20, "600 K": 3e+20, "900 K": 4e+20}, "seebeck_coefficient_at_that_power_factor_microvolt_per_K": {"300 K": 18, "600 K": 28, "900 K": 35}, "overlap_of_these_bands_eV": 0.18}, "ground_state": {"method": "r²SCAN", "program": "dft", "energy_above_hull_meV_per_atom": 0, "magnetic_order": "none"}, "notes_on_the_results": {"notes": ["The undoped crystal's own electrons and holes change the coefficient by 10 μV/K or more up to 10²⁰ per cm³ at 300 K, up to 10²⁰ at 600 K and up to 10²⁰ at 900 K, and the second set's often at heavier doping and lower temperature too. Those values, of which some even have their sign reversed, hang on the overlap, and on giving electrons and holes the same relaxation time. r²SCAN can close a real gap. HSE06 gives these bands no gap.", "The bands have an overlap of 0.18 eV, against an overlap of 0.18 eV without spin–orbit coupling. A narrow gap or an overlap can change much with the method, and these results with it.", "Within 0.3 eV of their top, the valence bands have maxima at Γ (one valley).", "If the real crystal has a gap, even HSE06 may leave it too narrow or closed, since the structure was relaxed without one, which can move the bonds that set it.", "The undoped values hang on the overlap, and the coefficient above all on the assumption that electrons and holes have the same relaxation time. At 300, 600 and 900 K the two sets disagree even in its sign, so the bands alone don't settle it.", "A null Seebeck coefficient at one doping is where the Fermi level would lie over 0.5 eV beyond the overlap, which wasn't calculated.", "The highest power factor is sought among the dopings of 10¹⁷ to 10²¹ per cm³ that give the coefficient the carriers' own sign, and leave the Fermi level within 0.5 eV of the overlap. At 300, 600 and 900 K its coefficient is under 100 μV/K in size, so the carriers' own conduction of heat would leave a poor thermoelectric.", "The remaining notes are on the crystal's structure and ground state.", "The ground state's bands, in r²SCAN, touch or overlap only slightly, and that functional can close a real gap."]}, "run_times": {"this_property": ["r²SCAN+SOC single point with band energies, 4 runs (16 atoms, 6×6×6 k-mesh): from 14 s (bands at 18 k-points) to 64 s (bands at 242 k-points) on 16 vCPUs (AMD EPYC), summing to 2.5 min.", "BoltzTraP2, band interpolation and Boltzmann transport (16 atoms, 9 bands, 442 irreducible k-points): 9 s on 4 vCPUs (Intel Xeon).", "BoltzTraP2, band interpolation and search for valleys (16 atoms, 9 bands, 442 irreducible k-points): 7 s on 4 vCPUs (Intel Xeon).", "Together these used 42 vCPU-minutes."]}}